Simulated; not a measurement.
{"formula": "Y2TeSe", "space_group": "P6_3/mmc", "property": "optical response and colour of a metal", "method": {"name": "r²SCAN+rVV10", "program": "dft", "known_error": "In our tests on 21 metals, its reflectance near 633 nm missed the measured one by 4 percentage points in the median, but by 19 to 28 in copper, TiN and AuAl₂, and in an earlier test by 38 in VN."}, "notes": ["The spectrum is that of independent particles, without local fields or spin–orbit coupling. The free electrons' damping isn't calculated, but taken as 0.1 eV. The transitions between bands are smeared by 0.1 eV, and their lifetimes, which would smooth peaks and dips, are left out.", "A reflectance is a flat surface's at normal incidence, and the colour is that of its mirror reflection in daylight. They and ε are means over polarisations. The film is free-standing and has that mean ε, and the sunlight is AM1.5G. The sphere is far smaller than the wavelength, and a value for a range is a mean over photon energy.", "The lowest plasmon is taken as the first energy at which ε₁ rises through zero with an ε₂ under 2, or under 5 if that zero is sharp. The strongest peak of energy loss can lie far higher. Over 8 eV ε₁ often grazes zero, so the plasmon can be many eV wide, and another zero could have counted. Its energy hasn't been tested against measurement."], "caution": "The crystal's structure or ground state is in some doubt; see the notes after the results.", "structure": {"cell": {"a": 4.126, "c": 14.186}, "sites": [["Y", "4f", "1/3", "2/3", 0.6082], ["Te", "2c", "1/3", "2/3", 0.25], ["Se", "2a", 0, 0, 0]], "relaxed_in": "r²SCAN+rVV10", "starting_structure": "a guess, made by putting other elements into another crystal's structure, and relaxing or resizing it with learned potentials"}, "values": {"unscreened_plasma_energy_of_free_electrons_eV": 2.46, "least_unscreened_plasma_energy_over_polarisations_eV": 1.8, "polarisation_of_plasmon_and_onset": "across c", "lowest_plasmon_eV": 15.85, "interband_onset_eV": null, "reflectance_percent": {"450 nm": 30, "550 nm": 49, "633 nm": 54, "650 nm": 55}, "permittivity_at_633_nm": {"ε1": -6.1, "ε2": 13}, "interband_ε2": {"0.5 eV": 59, "0.75 eV": 44, "1 eV": 31, "1.25 eV": 16, "1.5 eV": 13, "2 eV": 12, "3 eV": 3.1, "5 eV": 6.7}, "plasmonic_quality_−ε1/ε2_at_633_nm": 0.47, "colour_CIELAB": {"L*": 75, "a*": -2, "b*": 21, "C*": 21}, "sunlight_absorbed_by_an_opaque_piece_percent": 47, "daylight_through_a_10_nm_film_percent": 46, "width_of_hyperbolic_range_eV": 0.0, "absorption_of_a_small_sphere_in_water_um2_per_um3": {"400 to 700 nm": 34, "700 to 1350 nm": 7.9}, "mean_interband_ε2_from_800_to_2500_nm": 30}, "ground_state": {"method": "r²SCAN+rVV10", "program": "dft", "energy_above_hull_meV_per_atom": 0, "magnetic_order": "none"}, "notes_on_the_results": {"notes": ["The free electrons' plasma energy is 2.46 eV (2.7 across c and 1.8 along c). The plasmon is given for light polarised across c, where the crystal conducts best. That polarisation's ε₁ first rises through zero at 2.64 eV, but with an ε₂ of 3.8 that is too damped to count as a plasmon. With such a loss a zero counts only if its width is under a fifth of its energy, and this one's width is 1.23 eV. The lowest zero that is sharp, or has little loss, is the plasmon at 15.85 eV.", "Up to 8 eV, the mean ε₂ of the transitions between bands has local peaks of 17 at 1.8 eV, 7.9 at 5.3 eV and 7.7 at 7.0 eV. For light polarised across c, the ε₂ of the transitions between bands is already over 1 at 0.3 eV, the lowest energy that is looked at, so no onset is given. A clear window, in which it stays under 1 just above the plasmon, is looked for only where the plasmon lies under 5 eV.", "At 633 nm, by axis, ε is −2.9 + 6.8i across c and −13 + 25i along c. Depending on the polarisation, it reflects 47% across c and 68% along c, a contrast of 21 points.", "Between 0.5 and 5 eV, a small sphere of it in water absorbs with its most prominent peak at 2.63 eV, where its cross-section for each volume is 43 μm² per μm³ and ε is −3.6 + 5.7i for the polarisation that absorbs most. The sphere's plasmon needs ε₁ near −3.5 and a small ε₂.", "From 0.3 eV, the lowest energy that is looked at, to 1.80 eV, ε₁ is negative for one polarisation and positive for another, and that is the widest of several such stretches. But to count as hyperbolic it has to be larger in size than ε₂ in both, and no such range is 0.05 eV wide. Within that stretch it comes nearest at 1.48 eV, where ε is −9.7 + 9.6i across c and 14 + 19i along c.", "The remaining notes are on the crystal's structure and ground state.", "Learned potentials relaxed some other structures of this formula and put them higher, and DFT didn't calculate them, so one may still be lower."]}, "run_times": {"this_property": ["r²SCAN+rVV10 single point with independent-particle optics (8 atoms, 363 k-points, 133 bands, k·p interpolation between the k-points): 89 s on 4 vCPUs (Intel Xeon)."]}}